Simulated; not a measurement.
{"material": "amorphous Hf₂Y₂O₇ on InP", "family": "amorphous insulators on silicon, germanium and other cubic channels", "design": {"channel": "InP", "host": "Hf", "guest": "Y", "share": 0.5, "nitrogen": 0}, "what": "one cell of amorphous Hf₂Y₂O₇", "formula": "Hf18Y18O63", "method": "Quenched from the melt with the learned potential PET-MAD, which also gave the vibrations, and relaxed with its cell in r²SCAN (our DFT code). The gap with vibrations is from one snapshot, so its difference from the gap at rest is noisy. A gap is at Γ. It passes over one filled level for every 20 anions, and up to as many empty ones that are spread over fewer than ten atoms. The optical permittivity is from r²SCAN in VASP.", "check_against_measurements": {"summary": "This method failed its check, against internal photoemission from one group on 12 channels and photoemission from seven groups on silicon. Between channels, a change in the insulator's conduction edge over the channel's valence edge was 0.68 eV off (root mean square), where 0.5 was allowed and predicting no change gives 0.70. A change of insulator was 0.69 eV off for electrons, against 0.64, and 0.87 for holes, against 0.92. Without silica, both were about twice as far off as predicting no change. Against internal photoemission, the conduction edges of insulators other than silica lay 0.5 eV too low on silicon, on average, and 0.5 eV too high on germanium. Barriers for holes were 0.7 eV too high on average, and Al₂O₃'s and HfO₂'s on silicon 0.9 to 2.3 eV too high. Nine of the alloy channels weren't compared, SiGe among them. The channel's gap, which the barrier for electrons subtracts, is unchecked, as are the density, the permittivity and the bonds.", "properties": {}}, "caveats": ["By our own rule, a cell is partly crystallised if its cations' strongest Bragg peak is over half a perfect crystal's. Glassy ones have 0.15 to 0.4 of it, and some lie between.", "The hybrid's gaps of these glasses can miss those of real films by about 2 eV either way. Silica's is 9.9 eV against a measured 8.9 (Afanas'ev and Stesmans, 2000)."], "quench_ps": 13.8, "partly_crystallised": false, "density_g_cm3": 7.275, "optical_permittivity_zz": 4.022, "gap_ev": {"r2scan": 4.697, "hse06": 5.717, "dielectric_dependent_pbe0": 6.449, "dielectric_dependent_pbe0_with_vibrations": 6.351}, "cations": {"Hf": {"anions_around": 6.222, "median_bond_angstrom": 2.099}, "Y": {"anions_around": 7.056, "median_bond_angstrom": 2.308}}, "largest_force_left_ev_angstrom": 0.038, "structure_from_learned_potential": {"lattice_angstrom": [[10.999, 0.0, 0.0], [0.0, 10.999, 0.0], [0.0, 0.0, 10.999]], "sites_fractional": [["O", 0.6221, 0.6913, 0.5034], ["Hf", 0.8174, 0.137, 0.0779], ["Hf", 0.3902, 0.9347, 0.0195], ["Hf", 0.5737, 0.9747, 0.2803], ["O", 0.3702, 0.7482, 0.0666], ["O", 0.0335, 0.6338, 0.4896], ["O", 0.832, 0.7654, 0.576], ["Hf", 0.9907, 0.9066, 0.2528], ["Hf", 0.2297, 0.6115, 0.7572], ["Y", 0.8353, 0.6353, 0.4125], ["O", 0.9952, 0.794, 0.0751], ["O", 0.9535, 0.4677, 0.3285], ["Hf", 0.1597, 0.1138, 0.0423], ["Y", 0.3255, 0.3163, 0.4939], ["O", 0.8501, 0.0246, 0.224], ["O", 0.3128, 0.3467, 0.8416], ["O", 0.408, 0.7098, 0.6748], ["O", 0.6048, 0.6588, 0.0226], ["Y", 0.5488, 0.2783, 0.2088], ["O", 0.6307, 0.0935, 0.161], ["Y", 0.7655, 0.2766, 0.7551], ["Hf", 0.6667, 0.983, 0.8493], ["O", 0.3759, 0.5684, 0.8703], ["O", 0.8948, 0.7136, 0.8373], ["O", 0.2842, 0.0597, 0.6757], ["Y", 0.7685, 0.6186, 0.7175], ["O", 0.8153, 0.4581, 0.8382], ["Y", 0.8284, 0.1154, 0.4098], ["O", 0.1185, 0.0555, 0.2195], ["Hf", 0.8288, 0.4095, 0.2132], ["O", 0.1754, 0.2957, 0.631], ["O", 0.0066, 0.9687, 0.7053], ["Y", 0.9688, 0.5591, 0.9359], ["O", 0.9823, 0.0807, 0.0043], ["O", 0.6119, 0.8031, 0.229], ["O", 0.2077, 0.5776, 0.1596], ["O", 0.7512, 0.1416, 0.8996], ["Hf", 0.5032, 0.7226, 0.8725], ["O", 0.326, 0.5015, 0.6198], ["O", 0.3793, 0.6399, 0.3726], ["O", 0.828, 0.5477, 0.0862], ["O", 0.2175, 0.1629, 0.4247], ["Y", 0.0915, 0.1162, 0.5939], ["O", 0.0867, 0.3992, 0.9644], ["O", 0.5816, 0.3339, 0.8427], ["O", 0.6864, 0.23, 0.5613], ["Hf", 0.3533, 0.1663, 0.8058], ["O", 0.8094, 0.4781, 0.5582], ["O", 0.6838, 0.9735, 0.4337], ["Hf", 0.6706, 0.8549, 0.577], ["O", 0.9867, 0.9674, 0.4287], ["O", 0.591, 0.5718, 0.8006], ["Y", 0.0293, 0.823, 0.5729], ["O", 0.0816, 0.5039, 0.7336], ["O", 0.4957, 0.3634, 0.3822], ["O", 0.7126, 0.3119, 0.089], ["O", 0.5566, 0.4683, 0.5919], ["O", 0.3681, 0.8566, 0.8456], ["O", 0.559, 0.8908, 0.97], ["Hf", 0.464, 0.4331, 0.7537], ["O", 0.1807, 0.4173, 0.4016], ["O", 0.1731, 0.7701, 0.7054], ["O", 0.1655, 0.1583, 0.8577], ["O", 0.4766, 0.0949, 0.4042], ["O", 0.8693, 0.7714, 0.2777], ["Y", 0.7689, 0.7641, 0.0969], ["Y", 0.0959, 0.2654, 0.2926], ["Y", 0.1771, 0.6094, 0.352], ["Y", 0.2679, 0.9917, 0.3488], ["O", 0.5139, 0.0735, 0.7821], ["Hf", 0.5456, 0.1037, 0.5861], ["Y", 0.656, 0.4688, 0.9748], ["O", 0.4769, 0.4454, 0.1113], ["Hf", 0.1049, 0.3229, 0.8009], ["O", 0.2216, 0.8888, 0.5093], ["Hf", 0.4598, 0.6145, 0.5313], ["O", 0.7968, 0.9215, 0.9704], ["Hf", 0.324, 0.8823, 0.6628], ["O", 0.3575, 0.1114, 0.9856], ["O", 0.9578, 0.2632, 0.7143], ["Hf", 0.6626, 0.3903, 0.4604], ["O", 0.6997, 0.5117, 0.316], ["O", 0.442, 0.2515, 0.6492], ["O", 0.1552, 0.8055, 0.265], ["O", 0.9763, 0.233, 0.4612], ["O", 0.6432, 0.803, 0.7617], ["O", 0.1525, 0.6514, 0.9261], ["Y", 0.9812, 0.8998, 0.891], ["O", 0.4892, 0.9204, 0.5783], ["O", 0.4044, 0.9591, 0.2056], ["O", 0.2231, 0.2659, 0.1323], ["Y", 0.4877, 0.6437, 0.193], ["Y", 0.277, 0.4347, 0.0352], ["Hf", 0.1793, 0.7453, 0.0822], ["O", 0.9298, 0.2593, 0.1701], ["O", 0.7297, 0.2765, 0.326], ["O", 0.1971, 0.9273, 0.015], ["O", 0.7077, 0.018, 0.6675], ["Y", 0.0154, 0.4226, 0.5398]]}, "structure_after_r2scan": {"lattice_angstrom": [[10.974, -0.008, 0.236], [-0.008, 10.968, -0.155], [0.236, -0.155, 11.046]], "sites_fractional": [["O", 0.6104, 0.6868, 0.4875], ["Hf", 0.8142, 0.1325, 0.0799], ["Hf", 0.3927, 0.9458, 0.0226], ["Hf", 0.5655, 0.9886, 0.284], ["O", 0.3717, 0.7586, 0.0557], ["O", 0.0381, 0.6284, 0.4943], ["O", 0.8241, 0.7597, 0.568], ["Hf", 0.978, 0.8999, 0.2484], ["Hf", 0.2348, 0.6168, 0.7517], ["Y", 0.849, 0.6293, 0.4091], ["O", 0.993, 0.795, 0.0743], ["O", 0.9806, 0.4766, 0.3003], ["Hf", 0.1515, 0.1126, 0.0438], ["Y", 0.3326, 0.2985, 0.4961], ["O", 0.8357, 0.0144, 0.221], ["O", 0.3148, 0.3475, 0.8442], ["O", 0.3876, 0.703, 0.6447], ["O", 0.6012, 0.6636, 0.0296], ["Y", 0.5582, 0.2904, 0.2255], ["O", 0.6228, 0.1009, 0.1598], ["Y", 0.7667, 0.272, 0.7622], ["Hf", 0.6735, 0.979, 0.8415], ["O", 0.3722, 0.5765, 0.8653], ["O", 0.8991, 0.7119, 0.8177], ["O", 0.2891, 0.0616, 0.6813], ["Y", 0.7616, 0.6144, 0.7128], ["O", 0.8125, 0.4597, 0.8347], ["Y", 0.8287, 0.1132, 0.4147], ["O", 0.1044, 0.0536, 0.2193], ["Hf", 0.8418, 0.4109, 0.2049], ["O", 0.1809, 0.2879, 0.6337], ["O", 0.9971, 0.9723, 0.7076], ["Y", 0.9658, 0.5635, 0.9249], ["O", 0.979, 0.0728, 0.0025], ["O", 0.5957, 0.8149, 0.2305], ["O", 0.2341, 0.5856, 0.1504], ["O", 0.753, 0.1375, 0.9026], ["Hf", 0.5022, 0.7255, 0.8819], ["O", 0.3383, 0.484, 0.6235], ["O", 0.366, 0.6375, 0.3696], ["O", 0.8277, 0.5488, 0.0824], ["O", 0.2149, 0.153, 0.421], ["Y", 0.0947, 0.1094, 0.5947], ["O", 0.0859, 0.4082, 0.9675], ["O", 0.5795, 0.3344, 0.8488], ["O", 0.6993, 0.2293, 0.5667], ["Hf", 0.3612, 0.1674, 0.8077], ["O", 0.8237, 0.4768, 0.5531], ["O", 0.6729, 0.9806, 0.4354], ["Hf", 0.6603, 0.8457, 0.5665], ["O", 0.9802, 0.9608, 0.4259], ["O", 0.5912, 0.5732, 0.8166], ["Y", 0.0217, 0.8196, 0.5801], ["O", 0.0905, 0.5018, 0.7358], ["O", 0.501, 0.404, 0.4044], ["O", 0.7188, 0.3148, 0.093], ["O", 0.5831, 0.4788, 0.6097], ["O", 0.3734, 0.8588, 0.8393], ["O", 0.5598, 0.8974, 0.9675], ["Hf", 0.4707, 0.4362, 0.7557], ["O", 0.1876, 0.4088, 0.41], ["O", 0.164, 0.7763, 0.714], ["O", 0.1671, 0.1598, 0.8639], ["O", 0.489, 0.1328, 0.407], ["O", 0.8568, 0.7671, 0.2773], ["Y", 0.757, 0.7715, 0.1023], ["Y", 0.0948, 0.2617, 0.2995], ["Y", 0.1679, 0.5925, 0.3418], ["Y", 0.2403, 0.9748, 0.3422], ["O", 0.524, 0.0768, 0.7813], ["Hf", 0.5553, 0.1024, 0.5864], ["Y", 0.6555, 0.4703, 0.9817], ["O", 0.4784, 0.4462, 0.1187], ["Hf", 0.1107, 0.3215, 0.8069], ["O", 0.2059, 0.9028, 0.5198], ["Hf", 0.4573, 0.5881, 0.5116], ["O", 0.7958, 0.9131, 0.9624], ["Hf", 0.3201, 0.8807, 0.6614], ["O", 0.3566, 0.1173, 0.986], ["O", 0.9624, 0.2675, 0.7232], ["Hf", 0.6788, 0.3898, 0.4719], ["O", 0.7218, 0.5004, 0.3222], ["O", 0.4515, 0.2531, 0.6512], ["O", 0.1444, 0.7997, 0.2623], ["O", 0.9759, 0.2332, 0.4689], ["O", 0.6342, 0.7984, 0.7516], ["O", 0.1479, 0.6607, 0.9211], ["Y", 0.986, 0.8911, 0.8856], ["O", 0.4841, 0.9251, 0.5722], ["O", 0.397, 0.97, 0.2108], ["O", 0.2139, 0.2663, 0.133], ["Y", 0.4649, 0.651, 0.1891], ["Y", 0.28, 0.425, 0.0361], ["Hf", 0.1797, 0.7473, 0.0763], ["O", 0.9313, 0.2484, 0.1736], ["O", 0.7322, 0.2712, 0.3299], ["O", 0.2011, 0.9291, 0.019], ["O", 0.7126, 0.0094, 0.6602], ["Y", 0.027, 0.4182, 0.5554]]}, "run_times": ["r²SCAN and HSE06 on the channel's crystal in our DFT code (8 atoms): 28 s on 16 vCPUs (AMD EPYC).", "melt, quench and vibrations of the glass with PET-MAD, 6 runs (99 atoms): 831 to 927 s each on 4 vCPUs (Intel Xeon).", "r²SCAN relaxation of the glass in our DFT code, 6 runs (99 atoms): 112 to 301 s each on 16 vCPUs (AMD EPYC, Intel Xeon).", "levels of the glass in our DFT code, once with HSE06 and twice with dielectric-dependent PBE0, 6 runs (99 atoms): 342 to 863 s each on 16 vCPUs (AMD EPYC, Intel Xeon).", "melt and quench of the insulator on the channel with PET-MAD, 10 runs (232 atoms): 573 to 1,317 s each on 16 vCPUs (AMD EPYC, Intel Xeon).", "r²SCAN relaxation of the stack in our DFT code, 10 runs (232 atoms): 196 to 885 s each on 16 vCPUs (AMD EPYC, Intel Xeon)."]}